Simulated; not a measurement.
{"material": "amorphous Sm₀.₈Sc₀.₂O₁.₅ on 4H-SiC", "family": "amorphous insulators on GaN and silicon carbide", "design": {"channel": "4H-SiC", "host": "Sm", "guest": "Sc", "share": 0.2, "nitrogen": 0}, "what": "one periodic stack of partly crystallised Sm₀.₈Sc₀.₂O₁.₅ and 4H-SiC(0001), with two interfaces", "formula": "Sc7Sm29C120H24O66Si120", "method": "Quenched from the melt with the learned potential PET-MAD, and partly relaxed in r²SCAN (our DFT code) with the channel's inner planes held. The barriers use this stack's line-up, HSE06 edges for the channel, and dielectric-dependent PBE0 edges for the vibrating glass. The channel is two mirrored halves, whose backs are capped with hydrogen and face each other across a gap.", "check_against_measurements": {"summary": "Barriers for holes were compared with 18 photoemission values from three groups, mostly of simple oxides on GaN. A change of insulator within one group's values was 0.63 eV off, against 1.03 eV for predicting no change, but among the metal oxides alone it was hardly better than predicting no change. Barriers for electrons failed the same check (1.6 eV off, no better than no change), and oxynitrides, the interface's own dipole and the other properties are unchecked.", "properties": {"barrier for holes": {"bar": "missed, with an error in a change of 0.63 eV, where 0.5 was allowed and predicting no change gives 1.03", "least_change_taken_as_resolved": "0.65 eV"}}, "failed": {"barrier for electrons": "an error in a change of 1.63 eV, against a bar of 0.50 and 1.60 for predicting no change"}}, "known_limit": "Against 12 measured cases on GaN and SiC, ten of this method's conduction edges were within about 0.8 eV, as often high as low. MgO's was about 3 eV too low, and that of an oxide of Al and Ti 1.5 eV too high. So a change in the barrier for electrons between insulators was no better than predicting none. Where our DFT code holds a lanthanide's 4f shell in the core, it uses pslibrary's PAW files with an added f projector. That projector was set by agreement with VASP, so a repeat in VASP isn't wholly independent.", "caveats": ["The learned potential treated Sm as Y. DFT has Sm with its 4f shell in the core, so the edges leave out any 4f levels.", "By our own rule, a cell is partly crystallised if its cations' strongest Bragg peak is over half a perfect crystal's. Glassy ones have 0.15 to 0.4 of it, and some lie between.", "The hybrid's gaps of these glasses can miss those of real films by about 2 eV either way. Silica's is 9.9 eV against a measured 8.9 (Afanas'ev and Stesmans, 2000), and MgO's barriers on GaN are 2.3 eV for holes and 0.1 for electrons, against a measured 1.2 and 2.8 (Supardan and colleagues, 2019)."], "caution": "Some of these results are doubtful; see the notes after them.", "quench_ps": 13.8, "partly_crystallised": true, "strongest_bragg_peak_of_the_cations": 0.633, "barriers_ev": {"electrons": 0.198, "holes": 2.127}, "r2scan_gap_at_one_k_point_ev": 1.635, "largest_force_left_ev_angstrom": 0.411, "structure_from_learned_potential": {"lattice_angstrom": [[9.228, 5.328, 0.0], [-9.228, 5.328, 0.0], [0.0, 0.0, 44.733]], "sites_fractional": [["Si", 0.0077, 0.5082, 0.6133], ["Si", 0.1678, 0.8399, 0.6126], ["Si", 0.9998, 0.9988, 0.6142], ["Si", 0.1717, 0.3316, 0.6154], ["Si", 0.335, 0.6656, 0.6128], ["Si", 0.3371, 0.1676, 0.6138], ["Si", 0.5029, 0.5015, 0.6137], ["Si", 0.6623, 0.8337, 0.6116], ["Si", 0.4987, 0.9977, 0.6134], ["Si", 0.6694, 0.3354, 0.6132], ["Si", 0.835, 0.6686, 0.6136], ["Si", 0.8359, 0.1683, 0.6042], ["C", 0.1707, 0.6715, 0.5985], ["C", 0.3367, 0.0034, 0.5985], ["C", 0.1677, 0.1656, 0.5998], ["C", 0.3341, 0.498, 0.5992], ["C", 0.4977, 0.8331, 0.5978], ["C", 0.5029, 0.3347, 0.5992], ["C", 0.6676, 0.6678, 0.5988], ["C", 0.8344, 0.0003, 0.5983], ["C", 0.6674, 0.1673, 0.5988], ["C", 0.8363, 0.5011, 0.5992], ["C", 0.9989, 0.8345, 0.5985], ["C", 0.0051, 0.3363, 0.6002], ["Si", 0.1675, 0.6681, 0.5566], ["Si", 0.3336, 0.0004, 0.5566], ["Si", 0.1674, 0.1664, 0.5572], ["Si", 0.3337, 0.4993, 0.5569], ["Si", 0.4985, 0.8326, 0.5562], ["Si", 0.5003, 0.3338, 0.5568], ["Si", 0.6664, 0.6662, 0.5567], ["Si", 0.8337, 0.9992, 0.5556], ["Si", 0.6657, 0.1666, 0.5557], ["Si", 0.8338, 0.5009, 0.5568], ["Si", 0.9998, 0.8335, 0.5566], ["Si", 0.0021, 0.3348, 0.5561], ["C", 0.1667, 0.5, 0.5424], ["C", 0.3333, 0.8333, 0.5424], ["C", 0.1667, 1.0, 0.5424], ["C", 0.3333, 0.3333, 0.5424], ["C", 0.5, 0.6667, 0.5424], ["C", 0.5, 0.1667, 0.5424], ["C", 0.6667, 0.5, 0.5424], ["C", 0.8333, 0.8333, 0.5424], ["C", 0.6667, 1.0, 0.5424], ["C", 0.8333, 0.3333, 0.5424], ["C", 0.0, 0.6667, 0.5424], ["C", 0.0, 0.1667, 0.5424], ["Si", 0.1667, 0.5, 0.5], ["Si", 0.3333, 0.8333, 0.5], ["Si", 0.1667, 1.0, 0.5], ["Si", 0.3333, 0.3333, 0.5], ["Si", 0.5, 0.6667, 0.5], ["Si", 0.5, 0.1667, 0.5], ["Si", 0.6667, 0.5, 0.5], ["Si", 0.8333, 0.8333, 0.5], ["Si", 0.6667, 1.0, 0.5], ["Si", 0.8333, 0.3333, 0.5], ["Si", 0.0, 0.6667, 0.5], ["Si", 0.0, 0.1667, 0.5], ["C", 0.1667, 0.6667, 0.4859], ["C", 0.3333, 0.0, 0.4859], ["C", 0.1667, 0.1667, 0.4859], ["C", 0.3333, 0.5, 0.4859], ["C", 0.5, 0.8333, 0.4859], ["C", 0.5, 0.3333, 0.4859], ["C", 0.6667, 0.6667, 0.4859], ["C", 0.8333, 0.0, 0.4859], ["C", 0.6667, 0.1667, 0.4859], ["C", 0.8333, 0.5, 0.4859], ["C", 0.0, 0.8333, 0.4859], ["C", 0.0, 0.3333, 0.4859], ["Si", 0.1667, 0.6667, 0.4437], ["Si", 0.3333, 0.0, 0.4437], ["Si", 0.1667, 0.1667, 0.4437], ["Si", 0.3333, 0.5, 0.4437], ["Si", 0.5, 0.8333, 0.4437], ["Si", 0.5, 0.3333, 0.4437], ["Si", 0.6667, 0.6667, 0.4437], ["Si", 0.8333, 0.0, 0.4437], ["Si", 0.6667, 0.1667, 0.4437], ["Si", 0.8333, 0.5, 0.4437], ["Si", 0.0, 0.8333, 0.4437], ["Si", 0.0, 0.3333, 0.4437], ["C", 1.0, 0.5, 0.4298], ["C", 0.1667, 0.8333, 0.4298], ["C", 0.0, 0.0, 0.4298], ["C", 0.1667, 0.3333, 0.4298], ["C", 0.3333, 0.6667, 0.4298], ["C", 0.3333, 0.1667, 0.4298], ["C", 0.5, 0.5, 0.4298], ["C", 0.6667, 0.8333, 0.4298], ["C", 0.5, 1.0, 0.4298], ["C", 0.6667, 0.3333, 0.4298], ["C", 0.8333, 0.6667, 0.4298], ["C", 0.8333, 0.1667, 0.4298], ["Si", 1.0, 0.5, 0.3875], ["Si", 0.1667, 0.8333, 0.3875], ["Si", 0.0, 0.0, 0.3875], ["Si", 0.1667, 0.3333, 0.3875], ["Si", 0.3333, 0.6667, 0.3875], ["Si", 0.3333, 0.1667, 0.3875], ["Si", 0.5, 0.5, 0.3875], ["Si", 0.6667, 0.8333, 0.3875], ["Si", 0.5, 1.0, 0.3875], ["Si", 0.6667, 0.3333, 0.3875], ["Si", 0.8333, 0.6667, 0.3875], ["Si", 0.8333, 0.1667, 0.3875], ["C", 0.1667, 0.6667, 0.3734], ["C", 0.3333, 0.0, 0.3734], ["C", 0.1667, 0.1667, 0.3734], ["C", 0.3333, 0.5, 0.3734], ["C", 0.5, 0.8333, 0.3734], ["C", 0.5, 0.3333, 0.3734], ["C", 0.6667, 0.6667, 0.3734], ["C", 0.8333, 0.0, 0.3734], ["C", 0.6667, 0.1667, 0.3734], ["C", 0.8333, 0.5, 0.3734], ["C", 0.0, 0.8333, 0.3734], ["C", 0.0, 0.3333, 0.3734], ["H", 0.1667, 0.6667, 0.3495], ["H", 0.3333, 0.0, 0.3495], ["H", 0.1667, 0.1667, 0.3495], ["H", 0.3333, 0.5, 0.3495], ["H", 0.5, 0.8333, 0.3495], ["H", 0.5, 0.3333, 0.3495], ["H", 0.6667, 0.6667, 0.3495], ["H", 0.8333, 0.0, 0.3495], ["H", 0.6667, 0.1667, 0.3495], ["H", 0.8333, 0.5, 0.3495], ["H", 0.0, 0.8333, 0.3495], ["H", 0.0, 0.3333, 0.3495], ["Si", 0.9982, 0.502, 0.9989], ["Si", 0.1675, 0.8369, 0.0005], ["Si", 0.9957, 0.0024, 0.0001], ["Si", 0.1688, 0.3347, 0.0005], ["Si", 0.3316, 0.6671, 0.9987], ["Si", 0.3314, 0.1679, 0.0], ["Si", 0.5002, 0.5062, 0.9999], ["Si", 0.6665, 0.8361, 0.001], ["Si", 0.5021, 0.0021, 0.0002], ["Si", 0.6625, 0.3339, 0.9986], ["Si", 0.8298, 0.6671, 0.998], ["Si", 0.8321, 0.1694, 0.0006], ["C", 0.1651, 0.668, 0.0134], ["C", 0.3346, 0.0028, 0.0139], ["C", 0.1653, 0.1667, 0.0143], ["C", 0.3332, 0.5025, 0.014], ["C", 0.4982, 0.8336, 0.0138], ["C", 0.4978, 0.3362, 0.0132], ["C", 0.6673, 0.6692, 0.014], ["C", 0.8313, 0.0026, 0.0148], ["C", 0.6659, 0.1701, 0.0142], ["C", 0.8308, 0.501, 0.0127], ["C", 0.9974, 0.8337, 0.013], ["C", 0.0011, 0.3365, 0.0134], ["Si", 0.1663, 0.6666, 0.0559], ["Si", 0.3337, 0.0006, 0.0563], ["Si", 0.1665, 0.1666, 0.0564], ["Si", 0.3334, 0.5006, 0.0562], ["Si", 0.4994, 0.8332, 0.0562], ["Si", 0.4997, 0.3339, 0.0559], ["Si", 0.667, 0.6669, 0.0563], ["Si", 0.833, 0.0005, 0.0566], ["Si", 0.6665, 0.1675, 0.0562], ["Si", 0.8329, 0.5003, 0.0556], ["Si", 0.9991, 0.8329, 0.0558], ["Si", 0.0003, 0.3342, 0.056], ["C", 0.1667, 0.5, 0.0702], ["C", 0.3333, 0.8333, 0.0702], ["C", 0.1667, 1.0, 0.0702], ["C", 0.3333, 0.3333, 0.0702], ["C", 0.5, 0.6667, 0.0702], ["C", 0.5, 0.1667, 0.0702], ["C", 0.6667, 0.5, 0.0702], ["C", 0.8333, 0.8333, 0.0702], ["C", 0.6667, 1.0, 0.0702], ["C", 0.8333, 0.3333, 0.0702], ["C", 0.0, 0.6667, 0.0702], ["C", 0.0, 0.1667, 0.0702], ["Si", 0.1667, 0.5, 0.1126], ["Si", 0.3333, 0.8333, 0.1126], ["Si", 0.1667, 1.0, 0.1126], ["Si", 0.3333, 0.3333, 0.1126], ["Si", 0.5, 0.6667, 0.1126], ["Si", 0.5, 0.1667, 0.1126], ["Si", 0.6667, 0.5, 0.1126], ["Si", 0.8333, 0.8333, 0.1126], ["Si", 0.6667, 1.0, 0.1126], ["Si", 0.8333, 0.3333, 0.1126], ["Si", 0.0, 0.6667, 0.1126], ["Si", 0.0, 0.1667, 0.1126], ["C", 0.1667, 0.6667, 0.1267], ["C", 0.3333, 0.0, 0.1267], ["C", 0.1667, 0.1667, 0.1267], ["C", 0.3333, 0.5, 0.1267], ["C", 0.5, 0.8333, 0.1267], ["C", 0.5, 0.3333, 0.1267], ["C", 0.6667, 0.6667, 0.1267], ["C", 0.8333, 0.0, 0.1267], ["C", 0.6667, 0.1667, 0.1267], ["C", 0.8333, 0.5, 0.1267], ["C", 0.0, 0.8333, 0.1267], ["C", 0.0, 0.3333, 0.1267], ["Si", 0.1667, 0.6667, 0.1689], ["Si", 0.3333, 0.0, 0.1689], ["Si", 0.1667, 0.1667, 0.1689], ["Si", 0.3333, 0.5, 0.1689], ["Si", 0.5, 0.8333, 0.1689], ["Si", 0.5, 0.3333, 0.1689], ["Si", 0.6667, 0.6667, 0.1689], ["Si", 0.8333, 0.0, 0.1689], ["Si", 0.6667, 0.1667, 0.1689], ["Si", 0.8333, 0.5, 0.1689], ["Si", 0.0, 0.8333, 0.1689], ["Si", 0.0, 0.3333, 0.1689], ["C", 1.0, 0.5, 0.1828], ["C", 0.1667, 0.8333, 0.1828], ["C", 0.0, 0.0, 0.1828], ["C", 0.1667, 0.3333, 0.1828], ["C", 0.3333, 0.6667, 0.1828], ["C", 0.3333, 0.1667, 0.1828], ["C", 0.5, 0.5, 0.1828], ["C", 0.6667, 0.8333, 0.1828], ["C", 0.5, 1.0, 0.1828], ["C", 0.6667, 0.3333, 0.1828], ["C", 0.8333, 0.6667, 0.1828], ["C", 0.8333, 0.1667, 0.1828], ["Si", 1.0, 0.5, 0.2251], ["Si", 0.1667, 0.8333, 0.2251], ["Si", 0.0, 0.0, 0.2251], ["Si", 0.1667, 0.3333, 0.2251], ["Si", 0.3333, 0.6667, 0.2251], ["Si", 0.3333, 0.1667, 0.2251], ["Si", 0.5, 0.5, 0.2251], ["Si", 0.6667, 0.8333, 0.2251], ["Si", 0.5, 1.0, 0.2251], ["Si", 0.6667, 0.3333, 0.2251], ["Si", 0.8333, 0.6667, 0.2251], ["Si", 0.8333, 0.1667, 0.2251], ["C", 0.1667, 0.6667, 0.2392], ["C", 0.3333, 0.0, 0.2392], ["C", 0.1667, 0.1667, 0.2392], ["C", 0.3333, 0.5, 0.2392], ["C", 0.5, 0.8333, 0.2392], ["C", 0.5, 0.3333, 0.2392], ["C", 0.6667, 0.6667, 0.2392], ["C", 0.8333, 0.0, 0.2392], ["C", 0.6667, 0.1667, 0.2392], ["C", 0.8333, 0.5, 0.2392], ["C", 0.0, 0.8333, 0.2392], ["C", 0.0, 0.3333, 0.2392], ["H", 0.1667, 0.6667, 0.2632], ["H", 0.3333, 0.0, 0.2632], ["H", 0.1667, 0.1667, 0.2632], ["H", 0.3333, 0.5, 0.2632], ["H", 0.5, 0.8333, 0.2632], ["H", 0.5, 0.3333, 0.2632], ["H", 0.6667, 0.6667, 0.2632], ["H", 0.8333, 0.0, 0.2632], ["H", 0.6667, 0.1667, 0.2632], ["H", 0.8333, 0.5, 0.2632], ["H", 0.0, 0.8333, 0.2632], ["H", 0.0, 0.3333, 0.2632], ["O", 0.8847, 0.1093, 0.9061], ["Sm", 0.7248, 0.7575, 0.6802], ["O", 0.3739, 0.5853, 0.8572], ["O", 0.1968, 0.3587, 0.9019], ["O", 0.5044, 0.5004, 0.6507], ["O", 0.6255, 0.519, 0.9067], ["Sm", 0.0065, 0.7445, 0.8624], ["Sm", 0.3673, 0.0289, 0.7406], ["O", 0.3441, 0.1746, 0.6507], ["O", 0.6702, 0.837, 0.9642], ["O", 0.1977, 0.948, 0.8471], ["O", 0.5992, 0.5563, 0.813], ["O", 0.1777, 0.3287, 0.6519], ["O", 0.0276, 0.766, 0.9101], ["O", 0.3001, 0.3106, 0.8108], ["Sm", 0.7183, 0.2717, 0.8592], ["O", 0.6799, 0.5121, 0.7026], ["Sm", 0.0084, 0.3079, 0.9323], ["O", 0.137, 0.464, 0.79], ["Sc", 0.3413, 0.4984, 0.6788], ["O", 0.178, 0.3321, 0.9637], ["Sc", 0.3937, 0.7194, 0.7341], ["O", 0.8151, 0.5146, 0.8556], ["O", 0.9897, 0.9972, 0.6504], ["O", 0.5184, 0.3109, 0.8515], ["O", 0.4094, 0.073, 0.7921], ["O", 0.5148, 0.0087, 0.9636], ["Sm", 0.0408, 0.4165, 0.7378], ["O", 0.1265, 0.6442, 0.8414], ["O", 0.813, 0.6589, 0.9606], ["O", 0.8314, 0.6647, 0.65], ["Sm", 0.2679, 0.1695, 0.8567], ["Sc", 0.6996, 0.2968, 0.7442], ["O", 0.3279, 0.1656, 0.9627], ["O", 0.0088, 0.2059, 0.754], ["Sm", 0.1329, 0.4595, 0.8662], ["O", 0.6526, 0.0803, 0.7534], ["Sc", 0.5111, 0.3298, 0.6799], ["O", 0.2343, 0.5566, 0.711], ["O", 0.2989, 0.149, 0.9061], ["O", 0.3428, 0.3297, 0.7006], ["Sm", 0.6124, 0.0373, 0.8026], ["Sm", 0.1954, 0.7032, 0.9315], ["O", 0.0558, 0.1341, 0.8472], ["Sm", 0.8415, 0.0008, 0.8638], ["Sm", 0.6286, 0.0574, 0.6898], ["O", 0.6551, 0.0355, 0.8534], ["Sm", 0.3788, 0.5631, 0.8082], ["O", 0.8098, 0.987, 0.8005], ["O", 0.4159, 0.8865, 0.7092], ["O", 0.6938, 0.2804, 0.8075], ["O", 0.8924, 0.4777, 0.76], ["Sm", 0.4779, 0.1304, 0.9297], ["O", 0.3237, 0.6633, 0.9625], ["Sc", 0.6567, 0.6818, 0.9352], ["O", 0.7671, 0.9636, 0.7024], ["Sm", 0.3477, 0.3559, 0.9315], ["O", 0.9405, 0.3189, 0.8384], ["Sm", 0.0158, 0.7492, 0.7461], ["Sm", 0.8544, 0.4925, 0.6796], ["O", 0.0255, 0.5225, 0.6492], ["O", 0.3929, 0.8912, 0.907], ["O", 0.5522, 0.3521, 0.7603], ["O", 0.6596, 0.8455, 0.6471], ["O", 0.8347, 0.3074, 0.7096], ["O", 0.6408, 0.8153, 0.9014], ["O", 0.6687, 0.3299, 0.6499], ["Sm", 0.9398, 0.4913, 0.8084], ["O", 0.2427, 0.7985, 0.7595], ["O", 0.5151, 0.6567, 0.7063], ["O", 0.689, 0.2466, 0.9081], ["O", 0.6514, 0.3312, 0.9619], ["O", 0.9857, 0.7333, 0.7996], ["Sm", 0.222, 0.7385, 0.6781], ["O", 0.9889, 0.0055, 0.964], ["Sm", 0.244, 0.8441, 0.809], ["Sm", 0.8123, 0.4834, 0.9285], ["O", 0.5365, 0.1921, 0.7094], ["O", 0.1564, 0.9752, 0.7216], ["O", 0.1755, 0.8481, 0.9636], ["O", 0.1699, 0.8561, 0.6483], ["O", 0.3338, 0.6547, 0.6494], ["Sm", 0.8176, 0.0019, 0.748], ["O", 0.8143, 0.7788, 0.8527], ["O", 0.5073, 0.0026, 0.6491], ["O", 0.9937, 0.5015, 0.9617], ["O", 0.0304, 0.644, 0.7074], ["Sm", 0.0583, 0.2326, 0.8033], ["O", 0.4864, 0.6687, 0.7668], ["O", 0.8064, 0.7685, 0.7517], ["O", 0.5035, 0.5225, 0.9628], ["Sc", 0.6392, 0.5359, 0.8593], ["Sm", 0.7964, 0.7671, 0.8031], ["Sm", 0.5862, 0.557, 0.7419], ["O", 0.027, 0.4965, 0.9046], ["Sm", 0.4705, 0.8168, 0.8692], ["O", 0.4352, 0.8214, 0.8185], ["Sm", 0.1153, 0.9724, 0.9337], ["Sm", 0.6835, 0.998, 0.9322], ["O", 0.8317, 0.1691, 0.9642], ["Sm", 0.1631, 0.1162, 0.682], ["Sc", 0.5039, 0.3005, 0.8031]]}, "structure_after_r2scan": {"lattice_angstrom": [[9.228, 5.328, 0.0], [-9.228, 5.328, 0.0], [0.0, 0.0, 44.733]], "sites_fractional": [["Si", 0.0101, 0.5061, 0.612], ["Si", 0.1653, 0.8384, 0.6121], ["Si", 0.9985, 0.9962, 0.6131], ["Si", 0.1708, 0.3292, 0.6153], ["Si", 0.3363, 0.6629, 0.6122], ["Si", 0.3354, 0.1652, 0.6132], ["Si", 0.504, 0.4997, 0.6134], ["Si", 0.6627, 0.8355, 0.6119], ["Si", 0.4917, 0.9909, 0.6125], ["Si", 0.6682, 0.3307, 0.6122], ["Si", 0.8363, 0.6653, 0.6126], ["Si", 0.8352, 0.1661, 0.6041], ["C", 0.1725, 0.6716, 0.5982], ["C", 0.3337, 0.0014, 0.5978], ["C", 0.1669, 0.1639, 0.5995], ["C", 0.3342, 0.4953, 0.599], ["C", 0.4977, 0.8305, 0.5973], ["C", 0.5025, 0.3328, 0.5989], ["C", 0.6684, 0.6682, 0.5993], ["C", 0.8339, 0.999, 0.5977], ["C", 0.6647, 0.1618, 0.5988], ["C", 0.8363, 0.4976, 0.5987], ["C", 0.9977, 0.8321, 0.5977], ["C", 0.0047, 0.3336, 0.5994], ["Si", 0.1681, 0.6685, 0.5564], ["Si", 0.3329, 0.9999, 0.5563], ["Si", 0.1673, 0.1662, 0.5571], ["Si", 0.3337, 0.4986, 0.5569], ["Si", 0.4985, 0.8321, 0.556], ["Si", 0.5001, 0.3336, 0.5567], ["Si", 0.6664, 0.6666, 0.5568], ["Si", 0.8335, 0.9991, 0.5553], ["Si", 0.6654, 0.1654, 0.5556], ["Si", 0.8339, 0.5002, 0.5566], ["Si", 0.9998, 0.8332, 0.5563], ["Si", 0.0018, 0.3339, 0.5559], ["C", 0.1667, 0.5, 0.5424], ["C", 0.3333, 0.8333, 0.5424], ["C", 0.1667, 1.0, 0.5424], ["C", 0.3333, 0.3333, 0.5424], ["C", 0.5, 0.6667, 0.5424], ["C", 0.5, 0.1667, 0.5424], ["C", 0.6667, 0.5, 0.5424], ["C", 0.8333, 0.8333, 0.5424], ["C", 0.6667, 1.0, 0.5424], ["C", 0.8333, 0.3333, 0.5424], ["C", 0.0, 0.6667, 0.5424], ["C", 0.0, 0.1667, 0.5424], ["Si", 0.1667, 0.5, 0.5], ["Si", 0.3333, 0.8333, 0.5], ["Si", 0.1667, 1.0, 0.5], ["Si", 0.3333, 0.3333, 0.5], ["Si", 0.5, 0.6667, 0.5], ["Si", 0.5, 0.1667, 0.5], ["Si", 0.6667, 0.5, 0.5], ["Si", 0.8333, 0.8333, 0.5], ["Si", 0.6667, 1.0, 0.5], ["Si", 0.8333, 0.3333, 0.5], ["Si", 0.0, 0.6667, 0.5], ["Si", 0.0, 0.1667, 0.5], ["C", 0.1667, 0.6667, 0.4859], ["C", 0.3333, 0.0, 0.4859], ["C", 0.1667, 0.1667, 0.4859], ["C", 0.3333, 0.5, 0.4859], ["C", 0.5, 0.8333, 0.4859], ["C", 0.5, 0.3333, 0.4859], ["C", 0.6667, 0.6667, 0.4859], ["C", 0.8333, 0.0, 0.4859], ["C", 0.6667, 0.1667, 0.4859], ["C", 0.8333, 0.5, 0.4859], ["C", 0.0, 0.8333, 0.4859], ["C", 0.0, 0.3333, 0.4859], ["Si", 0.1667, 0.6667, 0.4437], ["Si", 0.3333, 0.0, 0.4437], ["Si", 0.1667, 0.1667, 0.4437], ["Si", 0.3333, 0.5, 0.4437], ["Si", 0.5, 0.8333, 0.4437], ["Si", 0.5, 0.3333, 0.4437], ["Si", 0.6667, 0.6667, 0.4437], ["Si", 0.8333, 0.0, 0.4437], ["Si", 0.6667, 0.1667, 0.4437], ["Si", 0.8333, 0.5, 0.4437], ["Si", 0.0, 0.8333, 0.4437], ["Si", 0.0, 0.3333, 0.4437], ["C", 1.0, 0.5, 0.4298], ["C", 0.1667, 0.8333, 0.4298], ["C", 0.0, 0.0, 0.4298], ["C", 0.1667, 0.3333, 0.4298], ["C", 0.3333, 0.6667, 0.4298], ["C", 0.3333, 0.1667, 0.4298], ["C", 0.5, 0.5, 0.4298], ["C", 0.6667, 0.8333, 0.4298], ["C", 0.5, 1.0, 0.4298], ["C", 0.6667, 0.3333, 0.4298], ["C", 0.8333, 0.6667, 0.4298], ["C", 0.8333, 0.1667, 0.4298], ["Si", 1.0, 0.5, 0.3875], ["Si", 0.1667, 0.8333, 0.3875], ["Si", 0.0, 0.0, 0.3875], ["Si", 0.1667, 0.3333, 0.3875], ["Si", 0.3333, 0.6667, 0.3875], ["Si", 0.3333, 0.1667, 0.3875], ["Si", 0.5, 0.5, 0.3875], ["Si", 0.6667, 0.8333, 0.3875], ["Si", 0.5, 1.0, 0.3875], ["Si", 0.6667, 0.3333, 0.3875], ["Si", 0.8333, 0.6667, 0.3875], ["Si", 0.8333, 0.1667, 0.3875], ["C", 0.1667, 0.6667, 0.3734], ["C", 0.3333, 0.0, 0.3734], ["C", 0.1667, 0.1667, 0.3734], ["C", 0.3333, 0.5, 0.3734], ["C", 0.5, 0.8333, 0.3734], ["C", 0.5, 0.3333, 0.3734], ["C", 0.6667, 0.6667, 0.3734], ["C", 0.8333, 0.0, 0.3734], ["C", 0.6667, 0.1667, 0.3734], ["C", 0.8333, 0.5, 0.3734], ["C", 0.0, 0.8333, 0.3734], ["C", 0.0, 0.3333, 0.3734], ["H", 0.1667, 0.6667, 0.3495], ["H", 0.3333, 0.0, 0.3495], ["H", 0.1667, 0.1667, 0.3495], ["H", 0.3333, 0.5, 0.3495], ["H", 0.5, 0.8333, 0.3495], ["H", 0.5, 0.3333, 0.3495], ["H", 0.6667, 0.6667, 0.3495], ["H", 0.8333, 0.0, 0.3495], ["H", 0.6667, 0.1667, 0.3495], ["H", 0.8333, 0.5, 0.3495], ["H", 0.0, 0.8333, 0.3495], ["H", 0.0, 0.3333, 0.3495], ["Si", 0.9986, 0.4987, 0.9991], ["Si", 0.1687, 0.8358, 0.9997], ["Si", 0.9952, 0.0013, 0.0012], ["Si", 0.1684, 0.3319, 0.0011], ["Si", 0.334, 0.6659, 0.0002], ["Si", 0.3293, 0.166, 0.0004], ["Si", 0.4998, 0.5027, 0.0011], ["Si", 0.6658, 0.8332, 0.0017], ["Si", 0.5008, 0.9983, 0.0013], ["Si", 0.6592, 0.3292, 0.9996], ["Si", 0.8306, 0.6662, 0.999], ["Si", 0.829, 0.1647, 0.0015], ["C", 0.165, 0.6665, 0.0132], ["C", 0.3337, 0.0009, 0.014], ["C", 0.1644, 0.1649, 0.015], ["C", 0.3328, 0.4998, 0.0147], ["C", 0.4989, 0.8317, 0.0149], ["C", 0.4964, 0.3334, 0.014], ["C", 0.6672, 0.6669, 0.0146], ["C", 0.8301, 0.9997, 0.0155], ["C", 0.6644, 0.1672, 0.0149], ["C", 0.8308, 0.4984, 0.0125], ["C", 0.9988, 0.8327, 0.013], ["C", 0.9999, 0.3334, 0.0136], ["Si", 0.1661, 0.6665, 0.0559], ["Si", 0.3333, 0.0001, 0.0562], ["Si", 0.1665, 0.1663, 0.0566], ["Si", 0.3333, 0.5, 0.0565], ["Si", 0.4998, 0.8329, 0.0566], ["Si", 0.4991, 0.3331, 0.0562], ["Si", 0.667, 0.6666, 0.0565], ["Si", 0.8326, 0.9999, 0.0569], ["Si", 0.6661, 0.1668, 0.0565], ["Si", 0.8329, 0.4997, 0.0556], ["Si", 0.9997, 0.8328, 0.0558], ["Si", 0.0001, 0.3336, 0.0561], ["C", 0.1667, 0.5, 0.0702], ["C", 0.3333, 0.8333, 0.0702], ["C", 0.1667, 1.0, 0.0702], ["C", 0.3333, 0.3333, 0.0702], ["C", 0.5, 0.6667, 0.0702], ["C", 0.5, 0.1667, 0.0702], ["C", 0.6667, 0.5, 0.0702], ["C", 0.8333, 0.8333, 0.0702], ["C", 0.6667, 1.0, 0.0702], ["C", 0.8333, 0.3333, 0.0702], ["C", 0.0, 0.6667, 0.0702], ["C", 0.0, 0.1667, 0.0702], ["Si", 0.1667, 0.5, 0.1126], ["Si", 0.3333, 0.8333, 0.1126], ["Si", 0.1667, 1.0, 0.1126], ["Si", 0.3333, 0.3333, 0.1126], ["Si", 0.5, 0.6667, 0.1126], ["Si", 0.5, 0.1667, 0.1126], ["Si", 0.6667, 0.5, 0.1126], ["Si", 0.8333, 0.8333, 0.1126], ["Si", 0.6667, 1.0, 0.1126], ["Si", 0.8333, 0.3333, 0.1126], ["Si", 0.0, 0.6667, 0.1126], ["Si", 0.0, 0.1667, 0.1126], ["C", 0.1667, 0.6667, 0.1267], ["C", 0.3333, 0.0, 0.1267], ["C", 0.1667, 0.1667, 0.1267], ["C", 0.3333, 0.5, 0.1267], ["C", 0.5, 0.8333, 0.1267], ["C", 0.5, 0.3333, 0.1267], ["C", 0.6667, 0.6667, 0.1267], ["C", 0.8333, 0.0, 0.1267], ["C", 0.6667, 0.1667, 0.1267], ["C", 0.8333, 0.5, 0.1267], ["C", 0.0, 0.8333, 0.1267], ["C", 0.0, 0.3333, 0.1267], ["Si", 0.1667, 0.6667, 0.1689], ["Si", 0.3333, 0.0, 0.1689], ["Si", 0.1667, 0.1667, 0.1689], ["Si", 0.3333, 0.5, 0.1689], ["Si", 0.5, 0.8333, 0.1689], ["Si", 0.5, 0.3333, 0.1689], ["Si", 0.6667, 0.6667, 0.1689], ["Si", 0.8333, 0.0, 0.1689], ["Si", 0.6667, 0.1667, 0.1689], ["Si", 0.8333, 0.5, 0.1689], ["Si", 0.0, 0.8333, 0.1689], ["Si", 0.0, 0.3333, 0.1689], ["C", 1.0, 0.5, 0.1828], ["C", 0.1667, 0.8333, 0.1828], ["C", 0.0, 0.0, 0.1828], ["C", 0.1667, 0.3333, 0.1828], ["C", 0.3333, 0.6667, 0.1828], ["C", 0.3333, 0.1667, 0.1828], ["C", 0.5, 0.5, 0.1828], ["C", 0.6667, 0.8333, 0.1828], ["C", 0.5, 1.0, 0.1828], ["C", 0.6667, 0.3333, 0.1828], ["C", 0.8333, 0.6667, 0.1828], ["C", 0.8333, 0.1667, 0.1828], ["Si", 1.0, 0.5, 0.2251], ["Si", 0.1667, 0.8333, 0.2251], ["Si", 0.0, 0.0, 0.2251], ["Si", 0.1667, 0.3333, 0.2251], ["Si", 0.3333, 0.6667, 0.2251], ["Si", 0.3333, 0.1667, 0.2251], ["Si", 0.5, 0.5, 0.2251], ["Si", 0.6667, 0.8333, 0.2251], ["Si", 0.5, 1.0, 0.2251], ["Si", 0.6667, 0.3333, 0.2251], ["Si", 0.8333, 0.6667, 0.2251], ["Si", 0.8333, 0.1667, 0.2251], ["C", 0.1667, 0.6667, 0.2392], ["C", 0.3333, 0.0, 0.2392], ["C", 0.1667, 0.1667, 0.2392], ["C", 0.3333, 0.5, 0.2392], ["C", 0.5, 0.8333, 0.2392], ["C", 0.5, 0.3333, 0.2392], ["C", 0.6667, 0.6667, 0.2392], ["C", 0.8333, 0.0, 0.2392], ["C", 0.6667, 0.1667, 0.2392], ["C", 0.8333, 0.5, 0.2392], ["C", 0.0, 0.8333, 0.2392], ["C", 0.0, 0.3333, 0.2392], ["H", 0.1667, 0.6667, 0.2632], ["H", 0.3333, 0.0, 0.2632], ["H", 0.1667, 0.1667, 0.2632], ["H", 0.3333, 0.5, 0.2632], ["H", 0.5, 0.8333, 0.2632], ["H", 0.5, 0.3333, 0.2632], ["H", 0.6667, 0.6667, 0.2632], ["H", 0.8333, 0.0, 0.2632], ["H", 0.6667, 0.1667, 0.2632], ["H", 0.8333, 0.5, 0.2632], ["H", 0.0, 0.8333, 0.2632], ["H", 0.0, 0.3333, 0.2632], ["O", 0.9068, 0.0858, 0.9077], ["Sm", 0.7315, 0.7477, 0.679], ["O", 0.4342, 0.5511, 0.8555], ["O", 0.2238, 0.449, 0.9091], ["O", 0.5113, 0.4986, 0.6504], ["O", 0.6207, 0.5041, 0.9072], ["Sm", 0.9962, 0.7004, 0.8639], ["Sm", 0.3867, 0.0333, 0.7416], ["O", 0.341, 0.1714, 0.6501], ["O", 0.6683, 0.8299, 0.965], ["O", 0.1684, 0.9118, 0.8456], ["O", 0.596, 0.5205, 0.8028], ["O", 0.1788, 0.3261, 0.6519], ["O", 0.0083, 0.7258, 0.9124], ["O", 0.3056, 0.2827, 0.8073], ["Sm", 0.7308, 0.2679, 0.8631], ["O", 0.6823, 0.4958, 0.7023], ["Sm", 0.998, 0.2942, 0.9335], ["O", 0.1392, 0.4427, 0.788], ["Sc", 0.3487, 0.4958, 0.6781], ["O", 0.1778, 0.329, 0.9646], ["Sc", 0.403, 0.7172, 0.7339], ["O", 0.8017, 0.5005, 0.8477], ["O", 0.9827, 0.9902, 0.6491], ["O", 0.5229, 0.2999, 0.8526], ["O", 0.4101, 0.0528, 0.7973], ["O", 0.5089, 0.9954, 0.965], ["Sm", 0.0479, 0.3983, 0.7346], ["O", 0.1436, 0.6165, 0.8435], ["O", 0.8181, 0.6619, 0.9616], ["O", 0.8373, 0.6557, 0.6487], ["Sm", 0.2788, 0.1435, 0.8536], ["Sc", 0.7041, 0.2782, 0.7396], ["O", 0.321, 0.1641, 0.9634], ["O", 0.0136, 0.179, 0.7505], ["Sm", 0.1235, 0.4135, 0.8642], ["O", 0.6563, 0.073, 0.7537], ["Sc", 0.512, 0.3175, 0.6784], ["O", 0.2482, 0.5517, 0.7105], ["O", 0.2783, 0.1406, 0.905], ["O", 0.3536, 0.3298, 0.7015], ["Sm", 0.6213, 0.0251, 0.8048], ["Sm", 0.2027, 0.6843, 0.9314], ["O", 0.0889, 0.1728, 0.8523], ["Sm", 0.8566, 0.9933, 0.8617], ["Sm", 0.6468, 0.0479, 0.6835], ["O", 0.6546, 0.0126, 0.8571], ["Sm", 0.3876, 0.5489, 0.8059], ["O", 0.8307, 0.9747, 0.8031], ["O", 0.4426, 0.8873, 0.7092], ["O", 0.6927, 0.2645, 0.8077], ["O", 0.8872, 0.4542, 0.7564], ["Sm", 0.4577, 0.11, 0.931], ["O", 0.3352, 0.664, 0.9642], ["Sc", 0.6591, 0.6749, 0.9376], ["O", 0.7989, 0.9651, 0.7], ["Sm", 0.3512, 0.3617, 0.9306], ["O", 0.9234, 0.2766, 0.8351], ["Sm", 0.0245, 0.7389, 0.7441], ["Sm", 0.8617, 0.4804, 0.6776], ["O", 0.0381, 0.518, 0.6475], ["O", 0.396, 0.8768, 0.9072], ["O", 0.5359, 0.2984, 0.7573], ["O", 0.6612, 0.8565, 0.6475], ["O", 0.8399, 0.2837, 0.7057], ["O", 0.6432, 0.7936, 0.9032], ["O", 0.666, 0.315, 0.6486], ["Sm", 0.9269, 0.461, 0.8058], ["O", 0.2612, 0.7861, 0.7582], ["O", 0.5225, 0.6505, 0.706], ["O", 0.6778, 0.2105, 0.9116], ["O", 0.642, 0.3203, 0.9632], ["O", 0.9931, 0.7081, 0.7973], ["Sm", 0.2445, 0.7551, 0.6768], ["O", 0.9859, 0.0074, 0.9653], ["Sm", 0.2461, 0.8158, 0.8089], ["Sm", 0.8058, 0.4711, 0.9299], ["O", 0.5462, 0.1816, 0.7051], ["O", 0.1687, 0.9621, 0.7202], ["O", 0.1788, 0.8457, 0.9626], ["O", 0.16, 0.8551, 0.6477], ["O", 0.3426, 0.6517, 0.6486], ["Sm", 0.8071, 0.9729, 0.7473], ["O", 0.8028, 0.7551, 0.8532], ["O", 0.4778, 0.979, 0.6483], ["O", 0.9969, 0.4951, 0.9614], ["O", 0.0445, 0.6277, 0.7063], ["Sm", 0.0663, 0.2094, 0.8002], ["O", 0.5109, 0.6844, 0.7664], ["O", 0.8093, 0.7487, 0.7495], ["O", 0.5066, 0.5158, 0.9641], ["Sc", 0.617, 0.5208, 0.8607], ["Sm", 0.7989, 0.7381, 0.8023], ["Sm", 0.5747, 0.5252, 0.7418], ["O", 0.9565, 0.4288, 0.8955], ["Sm", 0.4722, 0.7807, 0.8705], ["O", 0.443, 0.7927, 0.8199], ["Sm", 0.0879, 0.9532, 0.932], ["Sm", 0.6752, 0.9887, 0.9307], ["O", 0.8216, 0.1603, 0.9653], ["Sm", 0.1542, 0.1074, 0.6826], ["Sc", 0.5138, 0.2882, 0.8021]]}, "definitions": "The barrier for holes is the channel's valence edge less the insulator's, and that for electrons is the insulator's conduction edge less the channel's. By our own rule, the glass's valence edge passes over one filled level for every 20 anions, which in oxides usually puts it 0.2 to 0.7 eV under the highest, and with nitrogen can put it further. Its conduction edge passes over up to as many empty levels that are spread over fewer than ten atoms.", "notes_on_the_results": {"caveats": ["Half or more of this design's stacks partly crystallised, so its mean barriers aren't those of a wholly amorphous insulator."]}, "run_times": ["r²SCAN and HSE06 on the channel's crystal in our DFT code (8 atoms): 8 s on 16 vCPUs (Intel Xeon).", "melt, quench and vibrations of the glass with PET-MAD, 6 runs (100 atoms): 2,267 to 2,489 s each on 4 vCPUs (AMD EPYC).", "r²SCAN relaxation of the glass in our DFT code, 6 runs (100 atoms): 123 to 608 s each on 16 vCPUs (AMD EPYC, Intel Xeon).", "levels of the glass in our DFT code, once with HSE06 and twice with dielectric-dependent PBE0, 6 runs (100 atoms): 244 to 701 s each on 16 vCPUs (AMD EPYC, Intel Xeon).", "melt and quench of the insulator on the channel with PET-MAD, 10 runs (270 atoms): 1,084 to 4,039 s each on 16 vCPUs (AMD EPYC).", "r²SCAN relaxation of the stack in our DFT code, 10 runs (366 atoms): 302 to 954 s each on 16 vCPUs (AMD EPYC, Intel Xeon)."]}